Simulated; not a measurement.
{"formula": "AcCo2PaO6", "space_group": "R-3", "property": "magnetic ground state among collinear orders", "method": {"name": "r²SCAN+U (U = 2.3 eV on Co)", "program": "dft", "known_error": "On oxides and halides with a U in our tests, it told rightly whether a magnet has a net moment or is an antiferromagnet in 158 of 184, missed measured ordered moments by 0.3 μB on average, and gave an order to 10 of 11 that really have none."}, "notes": ["The moments are spins alone, and a site's is that within a sphere whose radius is about 0.4 of its atom's shortest bond.", "The values with spin–orbit coupling rest on a further run, with no atom moved and the spins started along c. All the others leave it out.", "Few compounds of Pa have been made, so a missing competing phase is likelier than usual.", "In our tests on oxides, the gap in r²SCAN with a U missed measured ones by 0.5 eV on average, and was about as often too wide as too narrow.", "With spin–orbit coupling a gap in r²SCAN+U is usually too narrow, so it needn't be nearer the real one than the gap without."], "caution": "Some of these results are doubtful; see the notes after them.", "structure": {"cell": {"a": 5.501, "c": 17.72}, "sites": [["Co", "6c", 0, 0, 0.1842], ["Ac", "3a", 0, 0, 0], ["Pa", "3b", 0, 0, 0.5], ["O", "18f", 0.0007, 0.3192, 0.1026]], "relaxed_in": "r²SCAN+U (U = 2.3 eV on Co)", "starting_structure": "a calculated one from the Alexandria database"}, "values": {"magnetic_order": "ferromagnetic", "kind_of_order_is_decided_in_this_method": false, "net_moment_μB_per_formula_unit": 6.0, "magnetisation_T": 0.45, "site_moments_μB": {"Co": 2.57, "O": 0.08}, "with_spin_orbit": {"sizes_of_spin_moments_μB": {"Co": 2.56}, "net_spin_moment_μB_per_formula_unit": 5.99}, "without_it_on_the_same_k_points": {"sizes_of_spin_moments_μB": {"Co": 2.57}, "net_spin_moment_μB_per_formula_unit": 6.0}, "list_of_orders": [{"order": "spins opposed in none of the Co–Co pairs at 3.24 Å and all at 6.16 Å", "energy_meV_per_magnetic_atom": -0.2}, {"order": "parallel spins", "energy_meV_per_magnetic_atom": 0}, {"order": "spins opposed in 1/3 of the Co–Co pairs at 3.24 Å and 1/3 at 6.16 Å", "energy_meV_per_magnetic_atom": 1.0}, {"order": "spins opposed in 1/3 of the Co–Co pairs at 3.24 Å and 2/3 at 6.16 Å", "energy_meV_per_magnetic_atom": 1.1}, {"order": "spins opposed in all of the Co–Co pairs at 3.24 Å and all at 6.16 Å", "energy_meV_per_magnetic_atom": 5.1}]}, "ground_state": {"method": "r²SCAN+U", "program": "dft", "energy_above_hull_meV_per_atom": 134}, "notes_on_the_results": {"notes": ["By their coarse meshes of k-points, the list's energies can be several meV off.", "The magnetic order is undecided, since the lowest states are too close to rank with confidence. One of them has opposed spins and no net moment, and the values are for another.", "No state is clearly lower than this one, of those found from ten collinear starts. The list's distances and energies, per Co, are from rougher runs with fewer k-points, on the structure relaxed from parallel spins. With the full k-points, and relaxed only where that promised a gain, the best other state lies 0.2 meV per Co lower. That is so slight that parallel spins are shown by convention. The gap depends on the order: in r²SCAN+U and on the same k-points, another state, with opposed spins and no net moment, has a gap that is 0.13 eV wider. The list leaves out further states, from +1.5 up.", "The electrons with a U may settle in several states, and this is the lowest that a search found in this cell."]}}